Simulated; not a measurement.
{"fragment": "SiHI2", "formula": "SiHI2", "covered_by": "Si*, 18 in the cell, or 14.5 a nm²", "face": "tetragonal WSi₂(112)", "about": "Part of a network of reactions for the thermal atomic layer deposition of WSi2 on itself. The slab was cut from the crystal at rev-vdW-DF2's lattice (a = 3.226, c = 7.858 Å), and is 8.4 Å thick, with its lowest 57% of atoms held and Si outermost. In rev-vdW-DF2 it had the lowest surface energy of 19 endings of 9 low-index faces that aren't polar, each in its smallest cell, at chemical potentials midway between those of the film's equilibria with its two neighbouring solids. In rev-vdW-DF2's tests of this slab with Cl, CO and an adatom, a finer k-mesh than the energies' moved an energy of adsorption by up to 0.005 eV (0.3%), a wider cell (where the site was the same) by 0.04 eV (2.4%), and more held layers by 0.09 eV (5.5%), where the percentages are of those energies' mean size. Its outer atoms shift off their symmetric places, in patterns that lie within 0.02 eV a cell of one another. The film is taken to be this form of the crystal, though it may grow in another, or be amorphous.", "method": "Plane-wave PAW DFT in our DFT code. rev-vdW-DF2 made the structures and vibrations, from starts that learned potentials proposed, and r²SCAN+rVV10, optB88-vdW and RPBE are single points on those structures. optB88-vdW is close kin to rev-vdW-DF2, so their agreement shows little. RPBE has no dispersion, so it binds large fragments too weakly, to the slab and to each other. A star marks what is adsorbed. Energies are electronic, with no zero-point energy unless they say so. PET-MAD ran with D3 dispersion. The slab is W24Si60, with its lowest 48 atoms held, in a cell of 1.24 nm² by 27.5 Å, with a dipole correction. Its k-mesh is 2×2 shifted for structures and 3×3 for energies, which are extrapolated from a Gaussian smearing of 0.2 eV. Each energy had a search for lower electronic states. rev-vdW-DF2's also tested for a magnet, and the other methods have spin only where it found one. In a bond or a structure the slab's atoms are marked (s) and the layer's (l), and z is from the slab's highest atom under the layer alone. Atoms count as bonded within 1.22 times the sum of their covalent radii plus 0.1 Å, and hollows of different stacking aren't told apart. Wavenumbers are with the slab held still, so by the reduced mass the stretch of a bond to one of its atoms is too low, by up to about half where that atom is much the lighter. The layer is held still too, so the stretch of a heavy atom's bond to one of its light atoms can be several times too low. The layer serves as the surface. Its atoms stay near their places in the lowest arrangement found in which all touch the slab, and none of the slab's moves by over about 1.8 Å. Each energy is taken against that layer alone. Whatever the equation names is added to the whole layer. Whether such a layer would form, or last at a process's temperature, isn't tested here.", "the_layer_alone_in_rev-vdW-DF2": {"copies_by_their_bonds": {"Si to 1 Si": 7, "Si to 2 Si and 1 W": 6, "Si to 2 Si": 2, "Si to 1 Si and 1 W": 1, "Si to 3 Si and 1 W": 1, "Si to 3 Si": 1}, "contacts_of_bonding_length_between_copies": {"Si–Si": 27}, "it_rebuilds_the_face": "It moves atoms of the slab by up to about 1.4 Å."}, "known_errors": ["Against 9 binding energies of H, O and small molecules on Ru, Rh and Ir, derived from measurements, the mean absolute error was 0.33 eV (29% of the mean size) in rev-vdW-DF2, 0.49 (43%) in r²SCAN+rVV10, 0.33 (29%) in optB88-vdW and 0.29 (25%) in RPBE. In rev-vdW-DF2, all of them were too strong. RPBE's error is mostly that of NH₃ and two alkanes, which it binds too weakly or not at all. In rev-vdW-DF2, 7 differences between them of over 0.2 eV (0.61 on average) were 25% off, and 100% had the right sign. So rev-vdW-DF2 missed our pass mark (0.2 eV and 25%, with differences under 50% off and 85% right in sign). Trends between faces are barely tested. No measured case had a halogen, a precursor or a large ligand, or was on Mo or a compound.", "That check is of clean faces. Among spectators only two values were checked, water's binding among O on Ru and CO's barrier to burning among O on Rh (with 0.44 of a layer, against the measured 0.5), and the mean absolute error was 0.18 eV (20% of the mean size) in rev-vdW-DF2, 0.33 (37%) in r²SCAN+rVV10, 0.18 (21%) in optB88-vdW and 0.27 (30%) in RPBE. These are too few for a pass.", "A lower arrangement may exist. A fragment that is no step's reactant has seldom had such a start.", "Of 161 random states and tops on covered faces, a search twice as long from another seed found one lower by over 0.1 eV for 29 (18%), by 1.12 eV at most, and only a higher one for 25. It found one for 1 of the 2 that had none.", "In 14 random cases with no spin in the narrower cells, VASP's r²SCAN+rVV10 gave the saddles' heights over their two ends within 0.008 eV of this program's on average (1.0% of their mean size), and 0.04 eV at worst."], "search": "The learned potential PET-MAD relaxed 112 starts, and then 64 changes to the lowest. Another learned potential relaxed the lowest again, with more starts. DFT relaxed 4 of the proposed structures.", "reaction": "2 HI(g) + SiH4(g) → SiHI2* + 2.5 H2(g)", "its_energy_eV": {"covered": {"rev-vdW-DF2": -2.72, "r²SCAN+rVV10": -2.86, "optB88-vdW": -2.83, "RPBE": -1.72, "range": "1.14 eV, 45% of their mean size (0.14 eV without RPBE)", "signs": "agree"}, "clean": {"rev-vdW-DF2": -2.7, "r²SCAN+rVV10": -2.84, "optB88-vdW": -2.8, "RPBE": -1.79}}, "rise_from_the_clean_face_eV": {"rev-vdW-DF2": -0.02, "r²SCAN+rVV10": -0.02, "optB88-vdW": -0.03, "RPBE": 0.08, "range": "0.11 eV, of values near zero (0.01 eV without RPBE)", "signs": "too near zero to tell"}, "in_rev-vdW-DF2": {"bonded": "Si to 1 Si", "bonded_on_the_clean_face": "Si to 1 Si", "bonds_to_the_slab_Å": {"Si2–Si(l)": [2.34]}, "own_bonds_Å": {"I1–Si2": 2.49, "Si2–H3": 1.49, "Si2–I4": 2.5}, "bader_charge_e": -0.19, "bader_charges_e": {"I1": -0.47, "Si2": 1.37, "H3": -0.62, "I4": -0.47}, "work_function_eV": {"the_layer_alone": 4.77, "with_it": 4.87}, "wavenumbers_cm-1": "11 21 26 46 57 88 245 326 356 631 662 2129", "structure_Å": "I1 0.00 0.00 4.70; Si2 -0.82 -2.23 3.95; H3 -2.30 -2.23 4.12; I4 0.02 -4.01 5.49; Si(l) 0.04 -2.97 1.90"}, "doubts": ["Some of these results are doubtful; see the notes after them."], "notes_on_the_results": {"doubts": ["In rev-vdW-DF2 2 of 4 starts of SiHI2* didn't stay as they were. The lowest of those became SiHI* + I*, 0.88 eV below the given state, which may be short-lived.", "In rev-vdW-DF2 2 of 5 starts of SiHI2* on the clean face didn't stay as they were. The lowest of those became SiI2* + H*, 0.41 eV below the given state, which may be short-lived."]}, "run_times": ["a search for a fragment's layers with the learned potential PET-MAD (113 atoms): 3,032 s on 16 vCPUs (AMD EPYC).", "anneals by molecular dynamics, and relaxations with a learned potential, and not DFT (102 atoms): 103 s on one shared H100.", "relaxations with a learned potential, and not DFT, 2 runs (102 to 106 atoms): 2 to 8 s each on one shared H100.", "rev-vdW-DF2 relaxation of a slab in our DFT code, 9 runs (102 to 106 atoms): 54 to 182 s each on 16 vCPUs (AMD EPYC, Intel Xeon).", "rev-vdW-DF2 single point on a slab in our DFT code, with a search for lower electronic states, 4 runs (102 to 106 atoms): 28 to 447 s each on 16 vCPUs (AMD EPYC).", "a search for a fragment's poses with the learned potential PET-MAD (106 atoms): 515 s on 16 vCPUs (AMD EPYC).", "r²SCAN+rVV10 single point on a slab in our DFT code, with a search for lower electronic states, 2 runs (102 to 106 atoms): 125 to 154 s each on 16 vCPUs (AMD EPYC).", "optB88-vdW single point on a slab in our DFT code, with a search for lower electronic states, 2 runs (102 to 106 atoms): 45 to 64 s each on 16 vCPUs (AMD EPYC, Intel Xeon).", "RPBE single point on a slab in our DFT code, with a search for lower electronic states, 2 runs (102 to 106 atoms): 51 to 62 s each on 16 vCPUs (AMD EPYC, Intel Xeon).", "rev-vdW-DF2 force constants of an adsorbate by finite differences in our DFT code (106 atoms): 437 s on 16 vCPUs (Intel Xeon)."]}